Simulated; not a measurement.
{"formula": "Ce6PSe3S2", "space_group": "C2/m", "property": "orbital make-up of the electronic states", "method": {"name": "r²SCAN, with Löwdin's projections of the states", "program": "our DFT code", "known_error": "In our tests on 61 crystals, our DFT code and VASP agreed within 0.05 eV on a centre and 1 point on a share nine times in ten, but another choice of orbitals often changes a share by 10 to 60% of itself, and typically moves a centre by 0.1 eV, or by 0.3 for an early metal's d and 0.7 for a metal's p."}, "notes": ["Our DFT code projects the states on free atoms' orbitals, made orthogonal by Löwdin's method, and our own script averages over energy, so counts and shares are approximate.", "A shell's centre is the mean energy of the middle 80% of its filled states, over all its element's atoms, and its marks are the means around their 10% and 90% points. Its count includes its share of the bonds, so a formally empty shell has one too.", "Energies are from the Fermi level, and states are counted down to −12 eV, or −17 for Ce 5d, P 3p, Se 4p and S 3p. A shell may have gaps between its marks, so its centre is a mean and needn't be a level. Weight in a distant band can pull a mark far out, and the centre too.", "Densities of states are of both spins, and are converged to about 5%, except beside narrow peaks and in dips. Those at the Fermi level are averaged over about 0.1 eV, so beside a steep edge they take in its tail.", "The rest of the states lies in shells that aren't named, such as most elements' outer s, or in no orbital, as between the atoms. Most metals' empty p shells aren't projected on, so their neighbours' counts and shares take in part of that weight.", "The d shell of Ce is wide enough to take in part of the neighbours' states, so its weight in the filled states and at the Fermi level can be too high.", "These states are calculated without spin–orbit coupling, which would split Ce 4f and Se 4p.", "The remaining notes are on the crystal's structure and ground state.", "r²SCAN leaves the 4f electron of trivalent Ce at the Fermi level, which can make an insulator a metal. A partly filled 4f shell has several states in r²SCAN, and a calculation can end in one that is up to 0.1 eV per atom above the lowest.", "r²SCAN can give a metal moments that are too large, or that the real one lacks, and can choose the wrong order."], "caution": "The crystal's structure or ground state is in some doubt; see the notes after the results.", "structure": {"cell": {"a": 7.255, "b": 12.571, "c": 7.339, "beta": 109.23}, "sites": [["Ce", "4i", 0.2534, 0, 0.7673], ["Ce", "8j", 0.2428, 0.1653, 0.2324], ["P", "2a", 0, 0, 0], ["Se", "2d", 0, 0.5, 0.5], ["Se", "4h", 0, 0.1669, 0.5], ["S", "4g", 0, 0.3333, 0]], "relaxed_in": "r²SCAN", "starting_structure": "a calculated one from the Alexandria database"}, "values": {"filled_shells": {"Ce 5d": {"electrons_per_atom": 2.0, "centre_eV": null, "lower_mark_eV": null, "upper_mark_eV": -0.4}, "Ce 4f": {"electrons_per_atom": 1.2, "centre_eV": -0.58, "lower_mark_eV": -2.2, "upper_mark_eV": -0.2}, "P 3p": {"electrons_per_atom": 3.7, "centre_eV": -2.92, "lower_mark_eV": -3.7, "upper_mark_eV": -2.7}, "Se 4p": {"electrons_per_atom": 4.5, "centre_eV": -4.31, "lower_mark_eV": -5.2, "upper_mark_eV": -3.6}, "S 3p": {"electrons_per_atom": 4.5, "centre_eV": -4.75, "lower_mark_eV": -5.4, "upper_mark_eV": -4.0}}, "states_at_the_fermi_level_per_eV_per_atom": 0.68, "mean_states_per_eV_per_atom_in_ranges_from_the_fermi_level": {"−1.5 to 0 eV": 0.61, "−0.3 to 0 eV": 0.57, "0 to 0.3 eV": 1.08, "0 to 1.5 eV": 3.38}, "shares_at_the_fermi_level_percent": {"Ce 5d": 49, "Ce 4f": 45, "Se 4p": 1, "S 3p": 1, "P 3p": 1, "the rest": 4}, "states_at_the_fermi_level_per_eV_per_atom_of_its_element": {"Ce 5d": 0.66, "Ce 4f": 0.61, "P 3p": 0.045, "Se 4p": 0.039, "S 3p": 0.031}}, "ground_state": {"method": "r²SCAN", "program": "our DFT code", "energy_above_hull_meV_per_atom": 0, "magnetic_order": "antiferromagnetic", "kind_of_order_is_decided_in_this_method": false}, "notes_on_the_results": {"notes": ["Part of Ce 5d lies far down, among the s bands, which pull its lower mark down to −9.5 eV, and can pull its centre too, which comes out at −3.39 eV, so neither is given as a value.", "Within 1.5 eV of the Fermi level the density of states, per eV and atom and averaged over about 0.1 eV, is highest (6.75) at +1.45 eV. Within 1.5 eV of the Fermi level it is lowest (0.061) at the lower end of that range.", "The remaining notes are on the crystal's structure and ground state.", "The magnetic order is undecided, since the lowest states are too close to rank with confidence."]}, "run_times": {"this_property": ["Our DFT code, r²SCAN single point with density of states (24 atoms, 75 k-points, 600-point k-mesh for the density of states, spin-polarised): 8.6 min on 16 vCPUs (AMD EPYC)."]}}